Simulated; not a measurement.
{"material": "amorphous SiO₂/largely crystalline HfO₂ with an oxide layer of 75% Ta and 25% Ce", "family": "dipole layers between amorphous silica and largely crystalline hafnia", "design": {"dopant": "Ce", "codopant": "Ta", "share": 75}, "added_cations_1e14_per_cm2": {"Ce": 1.81, "Ta": 5.44}, "method": "Learned potentials made this structure. NEP89 quenched the two films, and PET-MAD relaxed them, and then, with every mass set to 25 u, melted the middle of the stack at 5000 K, held it at 3200 K for 4.5 ps, cooled it to 1400 K in 9 ps and then to 100 K, and relaxed it. r²SCAN at 500 eV (PAW, Γ point, dipole correction) then relaxed it for up to 12 steps, towards 0.12 eV/Å. Atoms tagged 0 stayed where the potentials put them, and those tagged 2 moved as one body. The undoped stacks' and crystalline oxides' values were calculated beforehand in the DFT code, with the same PAW files. A threshold shift is the vacuum step of a blank, which is the same stack with a layer of HfO₂, less this stack's.", "check_against_measurements": "This method missed its check: for six elements, differences between mean shifts were 0.32 V off, where 0.25 was allowed and predicting no change gives 0.44. That supports a large change's direction, and not its size. The other quantities are unchecked. No measured shift was compared for Ce.", "limits": "There is no silicon channel, gate metal or fixed charge, and the layer was put at the interface by hand. The potentials have no explicit long-range electrostatics. PET-MAD's energies favour large dipoles more than r²SCAN's do, so it probably exaggerates differences between layers. The slab's free faces can set its gap. The melt's height is fixed by an assumed volume for each oxide, which the added thickness mostly repeats.", "note": "This is one small glass. Its step scatters from glass to glass by 0.6 to 1.2 V, depending on the layer, so only the mean of many is a prediction. A state's shares are as the DFT code divides it among the atoms, and another division would give other shares.", "zero_of_the_shifts": "The blank only adds HfO₂ to HfO₂, which should shift nothing, yet its vacuum step lies 0.26 ± 0.05 V from that of the stack with no layer, for an unknown cause. So the zero of these shifts is unsure by about that much, and those from the blank were mostly more negative than the measured ones.", "threshold_shift_of_all_cells_V": {"mean": -0.377, "standard_error": 0.063, "cells": 125, "mean_from_the_stack_with_no_layer": -0.113}, "r2SCAN": {"vacuum_step_hafnia_less_silica_eV": -0.998, "slab_gap_eV": 1.103, "highest_filled_state_shares": {"O": 0.94, "Si": 0.0, "Hf": 0.05, "Ta": 0.0, "Ce": 0.0}, "lowest_empty_state_shares": {"O": 0.04, "Si": 0.0, "Hf": 0.0, "Ta": 0.0, "Ce": 0.95}, "threshold_shift_V": -0.86, "largest_force_left_eV_per_angstrom": 0.108, "dopants": {"Ce": {"effective_coordination_number": 4.84, "oxygen_bond_angstrom": 2.204, "share_of_its_oxygens_on_Si": 0.25, "share_of_its_oxygens_on_Hf": 0.25}, "Ta": {"effective_coordination_number": 4.89, "oxygen_bond_angstrom": 1.938, "share_of_its_oxygens_on_Si": 0.12, "share_of_its_oxygens_on_Hf": 0.62}}, "Si_O_Si_bridges": 45, "oxygens_on_one_Si": 6, "O_O_bonds": 0}, "structure_from_the_learned_potentials": {"cell_angstrom": [10.5, 10.5, 30.0], "elements": "O O Si O Si O O O O O Si Si O O O O O O O Si O O Si O O O O O Si O O O O Si O Si O Si O O Si O O O Si O O O Si O Si Si Si Si Si O O O O O O O O O Si Si Si Si O Si O Si Hf O O O Hf Hf O O O O O O Hf Hf O O O O O O O O O O O O O O O Hf Hf O O Hf Hf O O Hf Hf O O O Hf O O Hf Hf Hf O Hf O O O O O Hf O O Hf Hf O Hf O O O O Hf Hf O O Hf Hf O O Ta O O Ta O O O Ta O O Ce Ce Ta O Ta O O O O O O Ta O O O", "tags": "000100110111100000111011001101010000010101100100101111111100111110000000112212212121222121111221222222112111122221221122112121122211211112121112111111111111111111111111111", "positions_angstrom": [[3.497, 2.172, 6.454], [4.709, 10.22, 8.781], [0.591, 2.062, 8.816], [7.466, 2.584, 9.647], [2.102, 1.363, 6.464], [1.678, 7.81, 5.356], [0.832, 2.194, 10.434], [5.026, 5.615, 13.231], [9.574, 1.588, 8.472], [8.785, 0.457, 10.636], [6.862, 4.061, 9.973], [9.173, 5.456, 11.669], [3.226, 4.262, 11.982], [1.025, 2.388, 5.799], [9.637, 4.157, 6.547], [4.038, 8.484, 6.008], [7.383, 0.137, 8.423], [5.687, 0.768, 6.614], [5.143, 8.411, 10.593], [4.628, 5.037, 11.772], [9.757, 6.619, 10.713], [10.448, 8.305, 9.089], [4.896, 0.937, 9.852], [7.888, 4.917, 10.868], [1.365, 6.654, 7.737], [8.922, 6.267, 8.168], [7.775, 8.243, 9.942], [2.414, 7.939, 10.01], [2.509, 8.99, 6.114], [9.733, 9.537, 12.639], [2.26, 10.498, 5.589], [3.812, 1.159, 11.041], [4.19, 7.248, 8.385], [8.236, 1.189, 9.291], [9.948, 6.637, 5.821], [6.011, 10.142, 7.755], [7.526, 5.428, 6.127], [3.993, 7.494, 9.952], [5.747, 3.474, 6.529], [4.959, 10.436, 13.09], [4.978, 2.168, 7.068], [8.931, 6.172, 13.096], [10.215, 4.224, 11.737], [4.911, 2.234, 8.712], [9.001, 5.64, 6.676], [6.925, 8.928, 12.443], [5.216, 6.1, 6.489], [1.629, 1.094, 8.012], [0.378, 2.778, 11.888], [0.963, 3.523, 8.176], [6.51, 10.156, 13.503], [9.135, 7.378, 9.418], [3.756, 0.879, 12.675], [2.959, 3.548, 13.375], [6.6, 9.059, 10.85], [4.213, 6.114, 10.683], [5.601, 3.974, 10.995], [1.463, 2.939, 13.117], [6.573, 4.87, 8.582], [2.074, 9.091, 7.667], [7.635, 0.756, 13.064], [6.21, 0.217, 10.63], [9.955, 1.687, 12.626], [3.931, 2.266, 13.531], [9.001, 0.436, 12.249], [6.244, 4.941, 6.975], [4.938, 7.596, 7.017], [1.471, 7.997, 8.662], [6.199, 8.6, 7.289], [1.042, 6.544, 6.138], [1.518, 5.007, 5.854], [0.704, 3.779, 6.574], [9.822, 8.827, 20.487], [4.693, 5.054, 21.016], [6.385, 6.44, 22.829], [9.885, 3.917, 22.639], [6.179, 0.316, 16.924], [8.135, 5.325, 23.121], [8.131, 9.204, 24.575], [8.125, 7.766, 20.687], [6.385, 3.916, 22.637], [8.081, 5.029, 20.925], [2.885, 6.44, 22.83], [1.128, 8.495, 16.735], [4.634, 5.326, 23.121], [1.133, 0.077, 23.107], [8.138, 6.765, 24.641], [7.766, 5.306, 17.28], [9.884, 1.197, 22.821], [4.756, 9.472, 17.225], [1.216, 5.44, 17.153], [8.099, 2.473, 20.565], [6.13, 4.594, 19.006], [4.632, 9.205, 24.578], [4.635, 6.764, 24.644], [2.567, 2.205, 18.929], [6.382, 9.168, 22.625], [4.633, 3.951, 24.59], [9.885, 6.443, 22.819], [4.632, 1.509, 24.635], [9.885, 9.171, 22.623], [6.385, 7.915, 24.211], [4.649, 6.156, 19.245], [4.577, 10.138, 20.992], [2.885, 9.166, 22.624], [8.084, 6.233, 19.189], [9.883, 3.652, 20.532], [1.201, 10.307, 20.997], [8.296, 10.311, 20.884], [1.134, 5.325, 23.12], [9.885, 7.913, 24.206], [1.135, 3.951, 24.592], [1.134, 1.509, 24.637], [1.101, 4.992, 20.959], [2.885, 7.914, 24.212], [2.884, 1.192, 22.819], [9.901, 5.097, 19.119], [6.331, 3.478, 20.671], [9.885, 2.659, 24.219], [6.384, 2.658, 24.217], [9.137, 7.851, 15.503], [9.726, 9.089, 17.006], [8.133, 3.951, 24.593], [6.322, 4.337, 15.308], [2.883, 3.916, 22.636], [3.046, 7.492, 18.579], [1.098, 7.735, 20.394], [4.633, 0.076, 23.105], [1.13, 6.764, 24.641], [6.384, 1.192, 22.823], [8.353, 0.978, 19.095], [2.967, 3.486, 20.545], [8.134, 1.509, 24.639], [2.947, 8.96, 20.467], [2.672, 0.033, 16.007], [1.147, 2.414, 20.959], [2.417, 10.008, 18.776], [1.133, 9.204, 24.577], [1.202, 6.08, 19.16], [8.134, 0.079, 23.106], [9.732, 4.358, 15.344], [2.909, 4.987, 19.189], [6.277, 8.962, 20.42], [2.884, 2.658, 24.215], [6.205, 6.995, 15.273], [4.743, 5.242, 17.064], [4.723, 5.954, 15.232], [0.98, 6.233, 14.396], [4.683, 2.476, 20.637], [3.005, 8.789, 17.074], [9.48, 7.679, 18.525], [2.998, 4.501, 14.693], [0.05, 10.347, 15.269], [6.222, 3.747, 17.14], [6.521, 10.066, 15.09], [6.515, 10.426, 19.012], [0.044, 7.998, 13.841], [8.073, 5.8, 15.221], [1.51, 0.909, 14.931], [8.248, 10.481, 17.18], [1.216, 1.099, 19.471], [1.339, 2.622, 15.708], [10.143, 2.17, 18.998], [3.55, 7.376, 15.757], [7.41, 2.447, 17.955], [4.559, 7.696, 20.615], [5.286, 2.15, 16.704], [1.038, 4.635, 15.555], [2.309, 0.321, 13.211], [6.352, 7.33, 18.945], [10.138, 10.18, 18.903]]}, "structure_after_r2SCAN": {"cell_angstrom": [10.5, 10.5, 30.0], "elements": "O O Si O Si O O O O O Si Si O O O O O O O Si O O Si O O O O O Si O O O O Si O Si O Si O O Si O O O Si O O O Si O Si Si Si Si Si O O O O O O O O O Si Si Si Si O Si O Si Hf O O O Hf Hf O O O O O O Hf Hf O O O O O O O O O O O O O O O Hf Hf O O Hf Hf O O Hf Hf O O O Hf O O Hf Hf Hf O Hf O O O O O Hf O O Hf Hf O Hf O O O O Hf Hf O O Hf Hf O O Ta O O Ta O O O Ta O O Ce Ce Ta O Ta O O O O O O Ta O O O", "tags": "000100110111100000111011001101010000010101100100101111111100111110000000112212212121222121111221222222112111122221221122112121122211211112121112111111111111111111111111111", "positions_angstrom": [[3.497, 2.172, 6.454], [4.709, 10.22, 8.781], [0.591, 2.062, 8.816], [7.466, 2.57, 9.632], [2.102, 1.363, 6.464], [1.678, 7.81, 5.356], [0.849, 2.107, 10.424], [4.991, 5.427, 13.1], [9.574, 1.588, 8.472], [8.782, 0.435, 10.622], [6.833, 4.024, 9.936], [9.151, 5.346, 11.57], [3.19, 4.067, 11.832], [1.025, 2.388, 5.799], [9.637, 4.157, 6.547], [4.038, 8.484, 6.008], [7.383, 0.137, 8.423], [5.687, 0.768, 6.614], [5.146, 8.334, 10.557], [4.551, 4.901, 11.645], [9.794, 6.496, 10.637], [10.448, 8.305, 9.089], [4.912, 0.919, 9.84], [7.789, 4.923, 10.852], [1.365, 6.654, 7.737], [8.922, 6.267, 8.168], [7.793, 8.203, 9.889], [2.406, 7.932, 10.007], [2.509, 8.99, 6.114], [9.747, 9.321, 12.503], [2.26, 10.498, 5.589], [3.788, 1.06, 10.986], [4.19, 7.248, 8.385], [8.236, 1.189, 9.291], [9.948, 6.637, 5.821], [6.011, 10.142, 7.755], [7.526, 5.428, 6.127], [3.967, 7.45, 9.942], [5.747, 3.474, 6.529], [4.953, 10.252, 12.993], [4.978, 2.168, 7.068], [8.929, 6.055, 12.992], [10.06, 4.018, 11.648], [4.911, 2.234, 8.712], [9.001, 5.64, 6.676], [6.937, 8.766, 12.348], [5.216, 6.1, 6.489], [1.629, 1.094, 8.012], [0.326, 2.633, 11.866], [0.963, 3.523, 8.176], [6.504, 9.958, 13.409], [9.155, 7.355, 9.403], [3.739, 0.684, 12.588], [2.971, 3.348, 13.23], [6.601, 8.99, 10.778], [4.111, 6.049, 10.65], [5.54, 3.864, 10.885], [1.419, 2.889, 13.058], [6.573, 4.87, 8.582], [2.074, 9.091, 7.667], [7.665, 0.558, 13.057], [6.214, 0.159, 10.617], [10.02, 1.47, 12.645], [3.915, 2.07, 13.425], [9.029, 0.248, 12.222], [6.244, 4.941, 6.975], [4.938, 7.596, 7.017], [1.471, 7.997, 8.662], [6.199, 8.6, 7.289], [1.042, 6.544, 6.138], [1.518, 5.007, 5.854], [0.704, 3.779, 6.574], [9.798, 8.196, 20.219], [4.638, 4.382, 20.712], [6.354, 5.741, 22.536], [9.854, 3.218, 22.346], [6.108, -0.077, 16.786], [8.103, 4.626, 22.828], [8.099, 8.505, 24.282], [8.113, 7.118, 20.428], [6.353, 3.217, 22.344], [8.047, 4.378, 20.626], [2.853, 5.741, 22.538], [1.088, 8.034, 16.279], [4.602, 4.627, 22.828], [1.102, -0.622, 22.814], [8.106, 6.066, 24.348], [7.756, 4.695, 17.047], [9.852, 0.498, 22.528], [4.67, 9.042, 17.005], [1.078, 5.085, 16.846], [8.038, 1.849, 20.277], [6.054, 3.971, 18.714], [4.6, 8.506, 24.286], [4.603, 6.066, 24.351], [2.486, 1.617, 18.628], [6.35, 8.469, 22.333], [4.601, 3.252, 24.297], [9.853, 5.744, 22.526], [4.601, 0.81, 24.343], [9.853, 8.472, 22.331], [6.354, 7.216, 23.919], [4.599, 5.55, 18.953], [4.536, 9.482, 20.69], [2.853, 8.467, 22.332], [8.072, 5.632, 18.933], [9.827, 3.041, 20.247], [1.163, 9.655, 20.719], [8.28, 9.661, 20.61], [1.102, 4.626, 22.827], [9.853, 7.214, 23.913], [1.104, 3.252, 24.299], [1.102, 0.81, 24.345], [1.086, 4.323, 20.66], [2.853, 7.215, 23.919], [2.852, 0.493, 22.527], [9.875, 4.506, 18.854], [6.256, 2.831, 20.37], [9.853, 1.96, 23.926], [6.352, 1.959, 23.924], [9.096, 7.432, 15.285], [9.709, 8.599, 16.814], [8.101, 3.252, 24.301], [6.282, 3.901, 15.039], [2.851, 3.217, 22.343], [3.003, 6.96, 18.289], [1.066, 7.101, 20.131], [4.601, -0.623, 22.812], [1.098, 6.065, 24.348], [6.352, 0.494, 22.53], [8.309, 0.357, 18.868], [2.929, 2.873, 20.24], [8.102, 0.81, 24.347], [2.915, 8.325, 20.196], [2.586, -0.339, 15.846], [1.111, 1.768, 20.718], [2.334, 9.425, 18.52], [1.101, 8.505, 24.285], [1.169, 5.483, 18.893], [8.102, -0.62, 22.813], [9.697, 3.971, 14.935], [2.863, 4.391, 18.865], [6.237, 8.306, 20.145], [2.852, 1.959, 23.922], [6.231, 6.61, 15.232], [4.72, 4.782, 16.83], [4.7, 5.627, 15.073], [0.967, 5.857, 14.066], [4.625, 1.819, 20.317], [2.93, 8.378, 16.864], [9.464, 7.113, 18.256], [3.018, 4.246, 14.571], [-0.029, 10.025, 15.123], [6.149, 3.228, 16.838], [6.48, 9.719, 14.966], [6.471, 9.83, 18.805], [0.034, 7.697, 13.731], [8.024, 5.377, 15.025], [1.438, 0.582, 14.801], [8.189, 9.899, 16.983], [1.153, 0.52, 19.234], [1.301, 2.291, 15.579], [10.085, 1.589, 18.73], [3.522, 7.017, 15.503], [7.253, 1.772, 17.641], [4.512, 7.041, 20.348], [5.119, 1.712, 16.414], [0.986, 4.261, 15.252], [2.286, 0.119, 13.074], [6.324, 6.714, 18.681], [10.119, 9.61, 18.665]]}, "run_times": ["melt and quench of 2 cells with the learned potential PET-MAD, 64 runs (171 atoms): 2,213 to 5,624 s each on 4 vCPUs (AMD EPYC, Intel Xeon).", "r²SCAN relaxation, 128 runs (171 atoms): 453 to 12,162 s each on 16 vCPUs (AMD EPYC, Intel Xeon).", "HSE06 single point, 4 runs (171 atoms): 829 to 1,451 s each on 16 vCPUs (Intel Xeon)."]}